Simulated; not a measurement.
{"formula": "Ba3MgAg3", "space_group": "C2/m", "property": "electric field gradients and quadrupole couplings", "method": {"name": "r²SCAN", "program": "dft", "known_error": "In our tests on 74 crystals, 83 quadrupole couplings of various elements lay typically 10% from the measured ones, and within 25% four times in five, though small ones can be far off."}, "notes": ["The gradients are for atoms at rest. Vzz is the tensor's principal value of largest size. A coupling is the size of eQVzz/h, for the isotope's tabulated quadrupole moment Q (Stone, IAEA, INDC(NDS)-0833, 2021). A site's number counts its element's sites in the structure's order."], "caution": "Some of these results are doubtful; see the notes after them.", "values": {"sites": {"Ba1": {"Vzz_1e21_V_per_m2": 6.0, "asymmetry": 0.4, "isotope": "137Ba", "quadrupole_coupling_size_MHz": 34.2, "highest_NQR_line_MHz": 17.6}, "Ba2": {"Vzz_1e21_V_per_m2": 3.27, "asymmetry": 0.26, "isotope": "137Ba", "quadrupole_coupling_size_MHz": 18.6, "highest_NQR_line_MHz": 9.42}, "Ba3": {"Vzz_1e21_V_per_m2": 4.45, "asymmetry": 0.29, "isotope": "137Ba", "quadrupole_coupling_size_MHz": 25.4, "highest_NQR_line_MHz": 12.9}, "Mg": {"Vzz_1e21_V_per_m2": 0.31, "asymmetry": 0.79, "Vzz_axis": "at 64° to its shortest bond (to Ag)", "isotope": "25Mg", "quadrupole_coupling_size_MHz": 1.49, "highest_NQR_line_MHz": 0.409}, "Ag1": {"Vzz_1e21_V_per_m2": -6.68, "asymmetry": 0.9}, "Ag2": {"Vzz_1e21_V_per_m2": 5.16, "asymmetry": 0.36}, "Ag3": {"Vzz_1e21_V_per_m2": 7.28, "asymmetry": 0.65}}}, "structure": {"cell": {"a": 13.144, "b": 4.722, "c": 16.591, "beta": 110.69}, "sites": [["Ba", "4i", 0.0219, 0, 0.3808], ["Ba", "4i", 0.1004, 0, 0.9223], ["Ba", "4i", 0.241, 0, 0.2355], ["Mg", "4i", 0.2537, 0, 0.5795], ["Ag", "4i", 0.377, 0, 0.4607], ["Ag", "4i", 0.4009, 0, 0.9215], ["Ag", "4i", 0.4488, 0, 0.7627]], "relaxed_in": "r²SCAN", "starting_structure": "a calculated one from the Alexandria database"}, "ground_state": {"method": "r²SCAN", "program": "dft", "energy_above_hull_meV_per_atom": 16, "magnetic_order": "none"}, "notes_on_the_results": {"notes": ["At Mg, a coarser mesh of k-points changes the gradient by 8%.", "At Ba1, Ba2, Ba3, Ag1, Ag2 and Ag3, a coarser mesh of k-points may change the gradient by up to a quarter, or by 0.04 × 10²¹ V/m² where it is small.", "Where the asymmetry is near 1, Vzz's sign and axis say little."]}, "run_times": {"this_property": ["r²SCAN single point with electric field gradients, 2 runs (14 atoms): 23 s (225 k-points) and 36 s (432 k-points) on 16 vCPUs (AMD EPYC)."]}}